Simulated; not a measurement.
{"formula": "VNiZn", "space_group": "I4mm", "property": "optical response and colour of a metal", "method": {"name": "r²SCAN", "program": "dft", "known_error": "In our tests on 21 metals, its reflectance near 633 nm missed the measured one by 4 percentage points in the median, but by 19 to 28 in copper, TiN and AuAl₂, and in an earlier test by 38 in VN."}, "notes": ["The spectrum is that of independent particles, without local fields or spin–orbit coupling. The free electrons' damping isn't calculated, but taken as 0.1 eV. The transitions between bands are smeared by 0.1 eV, and their lifetimes, which would smooth peaks and dips, are left out.", "A reflectance is a flat surface's at normal incidence, and the colour is that of its mirror reflection in daylight. They and ε are means over polarisations. The film is free-standing and has that mean ε, and the sunlight is AM1.5G. The sphere is far smaller than the wavelength, and a value for a range is a mean over photon energy. The dip is the lowest clear local minimum from 390 to 750 nm, and its place is only rough.", "These are the figures of the magnetic order that is given, and can change much with that order. The plasma energy and colour can be far off if the moments are false.", "The lowest plasmon is taken as the first energy at which ε₁ rises through zero with an ε₂ under 2, or under 5 if that zero is sharp. The strongest peak of energy loss can lie far higher. Over 8 eV ε₁ often grazes zero, so the plasmon can be many eV wide, and another zero could have counted. Its energy hasn't been tested against measurement."], "caution": "The crystal's structure or ground state is in some doubt; see the notes after the results.", "structure": {"cell": {"a": 2.601, "c": 10.939}, "sites": [["V", "2a", 0, 0, 0], ["Ni", "2a", 0, 0, 0.3415], ["Zn", "2a", 0, 0, 0.6847]], "relaxed_in": "r²SCAN", "starting_structure": "a calculated one from the Alexandria database"}, "values": {"unscreened_plasma_energy_of_free_electrons_eV": 3.75, "polarisation_of_plasmon_and_onset": "along c", "lowest_plasmon_eV": 12.69, "interband_onset_eV": null, "reflectance_percent": {"450 nm": 55, "550 nm": 55, "633 nm": 52, "650 nm": 53}, "permittivity_at_633_nm": {"ε1": 5.2, "ε2": 22}, "dip_in_reflectance": {"wavelength_nm": 610, "reflectance_percent": 51}, "interband_ε2": {"0.5 eV": 69, "0.75 eV": 45, "1 eV": 32, "1.25 eV": 29, "1.5 eV": 24, "2 eV": 22, "3 eV": 18, "5 eV": 7.1}, "colour_CIELAB": {"L*": 79, "a*": -4, "b*": -1, "C*": 4}, "sunlight_absorbed_by_an_opaque_piece_percent": 42, "daylight_through_a_10_nm_film_percent": 17, "width_of_hyperbolic_range_eV": null, "absorption_of_a_small_sphere_in_water_um2_per_um3": {"400 to 700 nm": 12, "700 to 1350 nm": 5.0}, "mean_interband_ε2_from_800_to_2500_nm": 37}, "ground_state": {"method": "r²SCAN", "program": "dft", "energy_above_hull_meV_per_atom": 59, "magnetic_order": "antiferromagnetic"}, "notes_on_the_results": {"notes": ["The free electrons' plasma energy is 3.75 eV (3.7 across c and 3.8 along c). The plasmon is given for light polarised along c, where the crystal conducts best. That polarisation's ε₁ first rises through zero at 1.87 eV, but with an ε₂ of 18 that is too damped to count as a plasmon. The lowest zero that is sharp, or has little loss, is the plasmon at 12.69 eV.", "Up to 8 eV, the mean ε₂ of the transitions between bands has a local peak of 8.1 at 6.2 eV. For light polarised along c, the ε₂ of the transitions between bands is already over 1 at 0.3 eV, the lowest energy that is looked at, so no onset is given. A clear window, in which it stays under 1 just above the plasmon, is looked for only where the plasmon lies under 5 eV.", "At 633 nm, depending on the polarisation, it reflects 53% across c and 49% along c, a contrast of 5 points by the unrounded values.", "The absorption of a small sphere of it in water has no strong, clear peak between 0.5 and 5 eV, but rises to 75 μm² per μm³ by 5 eV. The sphere's plasmon needs ε₁ near −3.5 and a small ε₂.", "From 1.00 eV to 1.87 eV, ε₁ is negative for one polarisation and positive for another, and that is the widest of several such stretches. But to count as hyperbolic it has to be larger in size than ε₂ in both, and no such range is 0.05 eV wide. Within that stretch it comes nearest at 1.31 eV, where ε is 2.6 + 27i across c and −6.1 + 29i along c.", "The order of its spins splits polarisations that the structure makes alike, so its contrast between polarisations and any hyperbolic range may owe something to that order, and aren't given as values.", "The remaining notes are on the crystal's structure and ground state.", "Only some starts reach its moments, and DFT often gives such a metal moments that the real one lacks, so this one's may not be real."]}, "run_times": {"this_property": ["r²SCAN single point with independent-particle optics (6 atoms, 1,200 k-points, 600-point k-mesh for the optics, 89 bands, k·p interpolation between the k-points, spin-polarised): 3.7 min on 4 vCPUs (Intel Xeon)."]}}